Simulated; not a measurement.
{"formula": "BiF3", "space_group": "Cmcm", "property": "orbital make-up of the electronic states", "method": {"name": "r²SCAN, with Löwdin's projections of the states", "program": "our DFT code", "known_error": "In our tests on 61 crystals, our DFT code and VASP agreed within 0.05 eV on a centre and 1 point on a share nine times in ten, but another choice of orbitals often changes a share by 10 to 60% of itself, and typically moves a centre by 0.1 eV, or by 0.3 for an early metal's d and 0.7 for a metal's p."}, "notes": ["Our DFT code projects the states on free atoms' orbitals, made orthogonal by Löwdin's method, and our own script averages over energy, so counts and shares are approximate.", "A shell's centre is the mean energy of the middle 80% of its filled states, over all its element's atoms, and its marks are the means around their 10% and 90% points. Its count includes its share of the bonds, so a formally empty shell has one too.", "What a shell has below the lowest energy that is counted, as in the 2s bands of N, O and F, is left out, so its count can be short.", "Energies are from the valence-band top, and states are counted down to −12 eV, or −17 for Bi 6s. A shell may have gaps between its marks, so its centre is a mean and needn't be a level. Weight in a distant band can pull a mark far out, and the centre too.", "The shares of the highest filled and the lowest empty state are means over any states that are degenerate with them. Those within 0.3 eV can differ, since a flatter band nearby can outweigh that state.", "The rest of the states lies in shells that aren't named, such as most elements' outer s, or in no orbital, as between the atoms.", "These states are calculated without spin–orbit coupling, which would split Bi 6p.", "The remaining notes are on the crystal's structure and ground state.", "The crystal's relaxation began in space group Ama2 with 8 atoms in the primitive cell, and ended within 0.03 Å of the higher symmetry of space group Cmcm.", "Without spin–orbit coupling, the gap in r²SCAN of a compound of Pb, Bi or Po can be far wider than the real one, as it is in PbTe and Bi₂Te₃.", "With spin–orbit coupling a gap in r²SCAN is usually too narrow, so it needn't be nearer the real one than the gap without."], "caution": "The crystal's structure or ground state is in some doubt; see the notes after the results.", "structure": {"cell": {"a": 3.818, "b": 7.868, "c": 7.248}, "sites": [["Bi", "4c", 0, 0.2494, 0.25], ["F", "4c", 0, 0.968, 0.25], ["F", "8f", 0, 0.3358, 0.5732]], "relaxed_in": "r²SCAN", "starting_structure": "a guess, made by putting other elements into another crystal's structure, and relaxing or resizing it with learned potentials"}, "values": {"filled_shells": {"Bi 6s": {"electrons_per_atom": 1.9, "centre_eV": -6.78, "lower_mark_eV": -8.9, "upper_mark_eV": -0.2}, "Bi 6p": {"electrons_per_atom": 0.9, "centre_eV": -3.64, "lower_mark_eV": -4.4, "upper_mark_eV": -2.2}, "F 2p": {"electrons_per_atom": 5.6, "centre_eV": -2.28, "lower_mark_eV": -4.2, "upper_mark_eV": -0.9}}, "shares_within_0.3_eV_of_the_valence_band_top_percent": {"F 2p": 73, "Bi 6s": 25, "Bi 6p": 1, "the rest": 1}, "shares_within_0.3_eV_of_the_conduction_band_bottom_percent": {"Bi 6p": 75, "F 2p": 12, "Bi 6s": 1, "the rest": 12}, "shares_of_the_highest_filled_state_percent": {"F 2p": 74, "Bi 6s": 24, "Bi 6p": 1, "the rest": 1}, "shares_of_the_lowest_empty_state_percent": {"Bi 6p": 74, "F 2p": 12, "Bi 6s": 1, "the rest": 13}}, "ground_state": {"method": "r²SCAN", "program": "our DFT code", "energy_above_hull_meV_per_atom": 10, "magnetic_order": "none"}, "notes_on_the_results": {"notes": ["The remaining notes are on the crystal's structure and ground state.", "The crystal lies 10 meV per atom above another structure of this formula, in space group Pnma."]}, "run_times": {"this_property": ["Our DFT code, r²SCAN single point with density of states (8 atoms, 196 k-points, 2,048-point k-mesh for the density of states): 12 s on 16 vCPUs (Intel Xeon)."]}}